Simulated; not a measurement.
{"formula": "NaYGeO4", "space_group": "Pnma", "property": "Seebeck coefficient against doping and temperature", "of": {"carriers": "holes"}, "method": {"name": "Boltzmann equation at a constant relaxation time, on r²SCAN's bands with spin–orbit coupling", "program": "The DFT code and BoltzTraP2 26.3.1", "known_error": "In our only tests with gaps over 1 eV in r²SCAN, on three oxides and TiCoSb, whose gaps reach 2.2 eV, it fell short of all 14 measured coefficients, typically by a third. Our checks add no k-points between the lines that a note describes, so a value can occasionally be off by several times what they show, above all where many bands cross near an edge, as in a supercell."}, "notes": ["Each mass is that of one parabolic band with as many holes and the same conductivity or Seebeck coefficient.", "While one sign of carrier conducts, the coefficient depends on how the relaxation time changes with energy, and not on its length. The second set of values has scattering in proportion to the density of states, which in doped crystals missed measurements by more, nearly always falling short, and sometimes had the wrong sign.", "Doping only moves the Fermi level in the static crystal's bands, which is crude at 10²¹ per cm³. Phonon drag and polarons are left out, and whether the crystal can be so doped or so heated isn't calculated.", "The remaining notes are on the crystal's structure and ground state.", "The gap in r²SCAN is typically 20 to 30% too narrow, by our tests."], "caution": "Some of these results are doubtful; see the notes after them.", "values": {"net_doping_per_cm3": [1e+18, 1e+19, 1e+20, 1e+21], "seebeck_coefficient_microvolt_per_K": {"300 K": [700, 502, 304, 114], "600 K": [762, 564, 365, 169], "900 K": [800, 602, 403, 207]}, "seebeck_coefficient_with_scattering_by_density_of_states_microvolt_per_K": {"300 K": [683, 484, 286, 88], "600 K": [734, 536, 338, 139], "900 K": [768, 570, 371, 172]}, "seebeck_coefficient_by_axis_microvolt_per_K": {"a": {"300 K": [755, 557, 364, 208], "600 K": [901, 703, 505, 308], "900 K": [null, null, null, null]}, "b": {"300 K": [705, 507, 309, 121], "600 K": [767, 569, 370, 173], "900 K": [799, 601, 402, 204]}, "c": {"300 K": [680, 482, 283, 79], "600 K": [724, 525, 326, 124], "900 K": [765, 566, 368, 171]}}, "conductivity_over_relaxation_time_1e18_per_ohm_m_s": {"300 K": [0.0084, 0.084, 0.83, 7.8], "600 K": [0.0069, 0.069, 0.69, 6.3], "900 K": [0.0053, 0.053, 0.53, 4.9]}, "conductivity_over_relaxation_time_by_axis_1e18_per_ohm_m_s": {"a": {"300 K": [0.00024, 0.0024, 0.024, 0.3], "600 K": [0.00044, 0.0044, 0.045, 0.53], "900 K": [null, null, null, null]}, "b": {"300 K": [0.019, 0.19, 1.9, 18], "600 K": [0.017, 0.17, 1.7, 16], "900 K": [0.013, 0.13, 1.3, 12]}, "c": {"300 K": [0.0058, 0.058, 0.58, 4.6], "600 K": [0.0038, 0.038, 0.37, 3.0], "900 K": [0.0024, 0.024, 0.24, 2.0]}}, "fermi_level_below_the_valence_band_top_eV": {"300 K": [-0.16, -0.1, -0.04, 0.05], "600 K": [-0.36, -0.24, -0.12, 0.02], "900 K": [-0.59, -0.41, -0.23, -0.03]}, "conductivity_mass_in_electron_masses": {"300 K": [3.4, 3.4, 3.4, 3.6], "600 K": [4.1, 4.1, 4.1, 4.4], "900 K": [5.3, 5.3, 5.3, 5.8]}, "seebeck_mass_in_electron_masses": {"300 K": [5.0, 4.9, 4.9, 4.2], "600 K": [4.0, 4.0, 4.0, 3.7], "900 K": [3.6, 3.6, 3.6, 3.4]}, "highest_power_factor_over_relaxation_time_1e10_W_per_m_K2_s": {"300 K": 11, "600 K": 18, "900 K": 21}, "doping_at_that_power_factor_per_cm3": {"300 K": 5e+20, "600 K": 9e+20, "900 K": 1e+21}, "seebeck_coefficient_at_that_power_factor_microvolt_per_K": {"300 K": 171, "600 K": 182, "900 K": 207}, "gap_of_these_bands_eV": 4.42}, "structure": {"cell": {"a": 11.407, "b": 6.445, "c": 5.262}, "sites": [["Na", "4a", 0, 0, 0], ["Y", "4c", 0.2226, 0.25, 0.4979], ["Ge", "4c", 0.4037, 0.25, 0.0569], ["O", "4c", 0.0461, 0.25, 0.3226], ["O", "4c", 0.3906, 0.25, 0.7297], ["O", "8d", 0.1726, 0.5423, 0.7098]], "relaxed_in": "r²SCAN", "starting_structure": "a calculated one from the Materials Project"}, "ground_state": {"method": "r²SCAN", "program": "dft", "energy_above_hull_meV_per_atom": 0, "magnetic_order": "none"}, "notes_on_the_results": {"notes": ["The bands have a gap of 4.42 eV, against a gap of 4.42 eV without spin–orbit coupling.", "Within 0.3 eV of their top, the valence bands have maxima at the zone-boundary point k = (0.5, 0, 0.5) (one valley, shared by 2 bands), at Γ (one valley, 0.17 eV lower) and at a point near k = (0, 0.28, 0.5) (2 valleys, 0.29 eV lower). Here k is in the reciprocal axes of the conventional cell. Valleys with a barrier of under 15 meV between them count as one. Where two bands cross, the interpolation can make the crossing look like a valley.", "The sums count the calculated bands' states within 1.2 eV of the band edges, with BoltzTraP2's limit on the Fermi function's argument (fd._FD_XMAX) set to 60. For the second set, our script finds the mean squared velocity at each energy in bins of 0.005 meV, on up to eight randomly shifted k-meshes.", "BoltzTraP2 interpolated the bands from 247 k-points that symmetry leaves distinct, and misses further points near the edges by about 1 meV. The crystal's lattice planes lie up to 11.4 Å apart, so each k-point near a band edge was put on a line of 12 across the zone, at right angles to those planes. As a check, the sums were repeated with lines of half as many, and with a Fourier series that is smoother from one line to the next, each time with other random shifts. That changes the given tables of Seebeck coefficients and conductivities by 5% or less, with a coefficient's size taken as at least 86 μV/K and at most 500. Any that it changes by over 5%, or doesn't give, is null, as is an axis's coefficient wherever its conductivity is. So is any mass or power factor that rests on one, or itself changes by over 10%, or whose best doping isn't settled.", "The values without an axis are for grains of all orientations side by side. It can conduct under 5% as well along a as it does at best, so the coefficient there is of little use.", "The highest power factor is sought among the dopings of 10¹⁷ to 10²¹ per cm³ that give the coefficient the carriers' own sign, and leave the Fermi level within 0.5 eV of the gap. At 900 K it is still rising at one of those limits."]}, "run_times": {"this_property": ["r²SCAN+SOC single point with band energies, 3 runs (28 atoms, 24 k-points): from 25 s (bands at 28 k-points) to 67 s (bands at 91 k-points) on 16 vCPUs (Intel Xeon), summing to 2.0 min.", "r²SCAN+SOC single point with band energies (28 atoms, 24 k-points, bands at 147 k-points): 2.1 min on 16 vCPUs (Intel Xeon).", "BoltzTraP2, band interpolation and Boltzmann transport, 3 runs (28 atoms, 23 bands): from 26 s (247 irreducible k-points) to 29 s (168 irreducible k-points) on 4 vCPUs (AMD EPYC), summing to 83 s.", "BoltzTraP2, band interpolation and search for valleys (28 atoms, 23 bands, 106 irreducible k-points): 3 s on 4 vCPUs (Intel Xeon).", "Together these used 72 vCPU-minutes."]}}